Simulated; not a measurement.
{"formula": "NpO2(SeO3)", "space_group": "P2_1/m", "property": "effective masses", "method": {"name": "r²SCAN+rVV10 without spin–orbit coupling or phonons, as the bare bands' conductivity masses, averaged over each edge's carriers at 300 K", "program": "The DFT code and BoltzTraP2 26.3.1"}, "notes": ["The layers lie in the ab plane.", "A carrier's mass is the harmonic mean over directions.", "The distance to the next band is the least at one k-point, among the states within 0.1 eV of the edge.", "The moments are held in their order, which a real crystal may have lost at 300 K. Another order, even of nearly the same energy, can halve or double a heavy mass.", "Values are capped at 50 mₑ. A heavier mass is only rough, and the interpolation's noise can make it far too light.", "In reality an actinide's 5f bands are much changed by spin–orbit coupling and by correlation, which are left out, so the figures for any edge that is made of them are only a rough guide.", "The remaining notes are on the crystal's structure and ground state.", "A partly filled 5f shell has several states in r²SCAN, and a calculation can end in one that is up to 0.1 eV per atom above the lowest, with another gap and another ranking of the magnetic orders.", "The ground state's moments on neptunium are the spins alone, without the orbital moments that spin–orbit coupling brings. The real moments on neptunium, and their order, may be quite different, or they may vanish.", "r²SCAN puts the filled 5f levels of neptunium too high and the empty ones too low, so the real gap may be much wider than r²SCAN's, as it was by 1.5 to 2 eV in our tests of three dioxides.", "With spin–orbit coupling a gap in r²SCAN+rVV10 is usually too narrow, so it needn't be nearer the real one than the gap without.", "r²SCAN+rVV10 can choose the wrong magnetic order, or give one to a crystal that really has none."], "caution": "Some of these results are doubtful; see the notes after them.", "values": {"electron_mass_mₑ": "over 50", "electron_masses_by_direction_mₑ": {"at 21° from the normal to the bc plane": 39, "along b": "over 50", "at 17° from [10−1]": "over 50"}, "electron_mass_within_layers_mₑ": "over 50", "electron_density_of_states_mass_mₑ": 25, "effective_density_of_conduction_states_at_300_K_per_cm3": 3.1e+21, "distance_to_the_next_conduction_band_of_its_spin_eV": 0.0, "hole_mass_mₑ": "over 50", "hole_masses_by_direction_mₑ": {"along b": 32, "at 4° from a": "over 50", "at 4° from the normal to the ab plane": "over 50"}, "hole_mass_within_layers_mₑ": "over 50", "hole_density_of_states_mass_mₑ": 29, "effective_density_of_valence_states_at_300_K_per_cm3": 4e+21, "distance_to_the_next_valence_band_of_its_spin_eV": 0.0}, "structure": {"cell": {"a": 4.201, "b": 9.259, "c": 5.26, "beta": 91.66}, "sites": [["Np", "2a", 0, 0, 0], ["Se", "2e", 0.4097, 0.25, 0.6718], ["O", "2e", 0.029, 0.25, 0.7792], ["O", "4f", -0.005, 0.596, 0.7136], ["O", "4f", 0.4902, 0.6036, 0.1428]], "relaxed_in": "r²SCAN+rVV10", "starting_structure": "a measured one from the Crystallography Open Database"}, "ground_state": {"method": "r²SCAN+rVV10", "program": "dft", "energy_above_hull_meV_per_atom": 0, "magnetic_order": "antiferromagnetic", "kind_of_order_is_decided_in_this_method": false}, "notes_on_the_results": {"notes": ["Electrons: 38.8 mₑ at 21° from the normal to the bc plane, 95 along b and 150 at 17° from [10−1], with a harmonic mean of 70. Within the layers the mass runs from 43.5 mₑ along a to 95 along b, with a harmonic mean of 60, or 46.5 with the heavier counted as 50. Their density-of-states mass, with all bands and valleys, is 24.7 mₑ. At the edge's own wavevector, the next band of its spin lies 0.04 eV higher. Among the states within 0.1 eV of the edge, that vertical distance falls to zero.", "Holes: 32.2 mₑ along b, 790 at 4° from a and 3000 at 4° from the normal to the ab plane, with a harmonic mean of 92. Within the layers the mass runs from 32.2 mₑ along b to 790 along a, with a harmonic mean of 62, or 39.2 with the heavier counted as 50. Their density-of-states mass, with all bands and valleys, is 29.2 mₑ. At the edge's own wavevector, the next band of its spin lies 0.04 eV lower. Among the states within 0.1 eV of the edge, that vertical distance falls to zero.", "The gap of these bands, 0.99 eV, is well under HSE06's, 3.42, so their edges may be other states than the real ones, or have other shapes.", "The magnetic cell is twice as large as the crystal's primitive cell. That folds the bands, so the next band can be the same one, brought from another wavevector.", "The remaining notes are on the crystal's structure and ground state.", "One compound that might be among its lowest competing phases, Np₃O₄(SeO₃)₃ (from the Materials Project, space group Pbca, with 152 atoms in its primitive cell), went uncalculated, so the energy above the hull may be too low.", "The magnetic order is undecided, since the lowest states are too close to rank with confidence.", "The gap depends on the order: in r²SCAN+rVV10 and on the same k-points, another state, with a net moment of 1.0 μB per formula unit, has a gap that is 0.10 eV narrower."], "on_the_method": {"known_error": "We have no test on magnets or on bands as narrow as its electrons' and holes', whose masses depend strongly on the functional, and whose real carriers often hop as small polarons."}}, "run_times": {"this_property": ["r²SCAN+rVV10 single point with band energies, 5 runs (28 atoms, 108 k-points, spin-polarised): from 76 s (bands at 1 k-point) to 5.8 min (bands at 320 k-points) on 16 vCPUs (AMD EPYC), summing to 15 min.", "BoltzTraP2, band interpolation and Boltzmann transport (28 atoms, 12 bands, 49 irreducible k-points): 5 s on 4 vCPUs (AMD EPYC).", "Together these used 4.0 vCPU-hours."]}}